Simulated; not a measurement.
{"formula": "Y3Rh2Sn", "space_group": "P4/mmm", "property": "electric field gradients and quadrupole couplings", "method": {"name": "r²SCAN", "program": "dft", "known_error": "In our tests on 74 crystals, 83 quadrupole couplings of various elements lay typically 10% from the measured ones, and within 25% four times in five, though small ones can be far off."}, "notes": ["The gradients are for atoms at rest. Vzz is the tensor's principal value of largest size. A site's number counts its element's sites in the structure's order.", "Spin–orbit coupling is left out, which can move the gradients at and beside Sn. In our tests it moved some heavy elements' by next to nothing, and Bi's in Bi₂Se₃ by over half."], "caution": "Some of these results are doubtful; see the notes after them.", "structure": {"cell": {"a": 3.406, "c": 11.471}, "sites": [["Y", "1a", 0, 0, 0], ["Y", "2g", 0, 0, 0.3008], ["Rh", "2h", 0.5, 0.5, 0.1534], ["Sn", "1d", 0.5, 0.5, 0.5]], "relaxed_in": "r²SCAN", "starting_structure": "a calculated one from the Alexandria database"}, "values": {"sites": {"Y1": {"Vzz_1e21_V_per_m2": -3.94, "asymmetry": 0.0}, "Y2": {"Vzz_1e21_V_per_m2": -1.51, "asymmetry": 0.0}, "Rh": {"Vzz_1e21_V_per_m2": 2.4, "asymmetry": 0.0, "Vzz_axis": "along c"}, "Sn": {"Vzz_1e21_V_per_m2": -17.2, "asymmetry": 0.0}}}, "ground_state": {"method": "r²SCAN", "program": "dft", "energy_above_hull_meV_per_atom": 73, "magnetic_order": "none"}, "notes_on_the_results": {"notes": ["By Löwdin's projections, Rh's d orbitals hold 8.46 electrons, and dxy + dx²−y² − (dxz + dyz)/2 − dz² is −0.09, with z along the axis of Vzz. These counts move charge from anions to cations, so they compare only between sites with like neighbours, and to about 0.03 electron. A positive imbalance makes Vzz more positive, but uneven p orbitals, which aren't counted, often outweigh it.", "At Y1, Y2 and Sn, a coarser mesh of k-points may change the gradient by up to a quarter, or by 0.04 × 10²¹ V/m² where it is small."]}, "run_times": {"this_property": ["r²SCAN single point with electric field gradients (6 atoms, 2,890 k-points): 10 s on 16 vCPUs (AMD EPYC).", "r²SCAN single point with electric field gradients (6 atoms, 1,352 k-points): 18 s on 4 vCPUs (AMD EPYC).", "r²SCAN single point (6 atoms, 600 k-points): 14 s on 4 vCPUs (AMD EPYC).", "Together these used 4.8 vCPU-minutes."]}}